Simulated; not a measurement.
{"formula": "KNO3", "space_group": "Pnma", "property": "the electronic and static permittivities, Born charges and optical vibrations at Γ", "method": {"name": "the dielectric response, starting from the crystal as relaxed in RPBE", "program": "our DFT code", "run_in": "RPBE", "as_run": ["Our DFT code calculated the response to a field and the vibrations at Γ by perturbation theory in RPBE, for the relaxed crystal."], "by_quantity": ["birefringence: RPBE, of the electrons alone, at long wavelengths; in size", "refractive index: RPBE, of the electrons alone, at long wavelengths"], "in_general": "Perturbation theory gives the electronic permittivity and, except in most magnets, the Born charges. Where it can't take the ground state's functional, another stands in. Harmonic vibrations give the ions' part. Against measurements, r²SCAN's electronic permittivity was typically 5% off (HSE06's 2%), at worst 31% high or 66% low, and the top frequency 3%. Across 120 crystals, r²SCAN's static permittivity was typically 4% off below 20, and 21% above. Our DFT code gives the electrons' response and force constants. A repeat uses VASP. Our own scripts take slopes where runs give only forces or Berry phases, impose symmetry and sum rules, find the modes, and apply Gonze and Lee's formulas."}, "notes": ["Our DFT code calculated the response to a field and the vibrations at Γ by perturbation theory in RPBE, for the relaxed crystal."], "values": {"electronic_permittivity": 1.93, "static_permittivity": 5.7, "refractive_index": 1.389, "birefringence": 0.155, "lowest_optical_vibration_at_Γ_in_cm⁻¹": 44, "highest_vibration_at_Γ_without_the_longitudinal_shift_in_cm⁻¹": 1377, "highest_vibration_at_Γ_with_the_longitudinal_shift_in_cm⁻¹": 1381}, "structure": {"cell": {"a": 7.09, "b": 5.646, "c": 9.503}, "sites": [["K", "4c", 0.2461, 0.25, 0.0834], ["N", "4c", 0.0847, 0.25, 0.7451], ["O", "4c", 0.0874, 0.25, 0.6114], ["O", "8d", 0.0851, 0.0549, 0.8121]], "relaxed_in": "RPBE", "starting_structure": "a measured one from the Crystallography Open Database"}, "notes_on_the_results": {"notes": ["Electronic permittivity ε∞, with the ions held: 1.65 along a, 2.07 along b and 2.07 along c, with a mean of 1.93. Well below the gap and above the vibrations, the mean gives a refractive index of 1.389, and the birefringence is 0.155.", "Born charges in e, as means over directions: K +1.18, N +1.61 (principal values +0.12, +2.34 and +2.36), O1 −0.93 (principal values −1.71, −0.66 and −0.40), O2 −0.93 (principal values −1.72, −0.67 and −0.41).", "Static permittivity, with the ions free and the cell held: 6.04 along a, 5.67 along b and 5.47 along c, with a mean of 5.73. Of the 3.80 that the ions add to the mean, 1.42 comes from the vibration at 76 cm⁻¹ (kinetic energy 62% K and 29% O), 1.04 from that at 104 cm⁻¹ (58% K and 34% O) and 0.87 from that at 111 cm⁻¹ (63% K and 29% O). The lowest vibration that adds 0.1 or more is at 56 cm⁻¹ (57% K and 43% O), and adds 0.15. The polar vibrations' mean frequency, weighted by what each adds and taken over inverse squares, is 88 cm⁻¹.", "Optical vibrations at Γ, without the longitudinal shift, run from 44 to 1377 cm⁻¹, and number 57. The lowest one's kinetic energy is 58% O, 28% K and 14% N, and the highest one's 70% N and 29% O. With the field that a long polar wave brings, the highest frequency in any direction is 1381 cm⁻¹."]}, "run_times": {"this_calculation": ["Our DFT code, RPBE DFPT Γ-point phonons, permittivity and Born charges with their ground state (20 atoms, 24 k-points, further k-points of its own for the field's response): 54 s on 16 vCPUs (Intel Xeon)."]}}